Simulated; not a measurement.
{"formula": "MgGeO3", "space_group": "R-3", "property": "thermal expansion", "method": {"name": "the quasi-harmonic approximation to first order (Grüneisen's relation), by finite displacements in r²SCAN", "program": "The DFT code for the forces and stresses, with our own scripts for the phonons and their sums", "known_error": "In our test of r²SCAN on 31 insulators without moments, mostly simple and all bonded in three dimensions, the mean coefficient near 300 K was typically 9% from the measured one, and nine in ten were within 20%, while the seven whose axes were compared, all uniaxial, were typically 1 × 10⁻⁶/K off along an axis and 4 at worst, which a crystal that expands more may exceed."}, "notes": ["The phonons are frozen waves at 2 special wavevectors, in supercells of up to 40 atoms, with the crystal pulled and pushed by up to 0.8%.", "The modes and the stiffness are kept as at 0 K, so above 300 K a real crystal's coefficient usually rises further than these do.", "The full quasi-harmonic approximation, which lets the crystal soften as it swells and here, as a simplification, takes each frequency as a straight line in the strain, tends to overshoot in insulators.", "The listed modes are at the volume of 0 K, and their Grüneisen parameters are for pressure from all sides. A single mode's is less sure than a group's, above all at a low frequency.", "Left out are defects, melting and other changes of phase, and any anharmonicity beyond the modes' shift with strain.", "A mean coefficient is over the directions, and at one temperature unless a range is named. The bulk moduli are Reuss's bound. Those at 0 and 300 K are the static lattice's at those temperatures' volumes, so they have only the softening that comes from swelling. The modes are grouped by frequency, and their Grüneisen parameters are weighted by heat capacity. Those, the thermal pressures and any compliances are at the volume of 0 K with zero-point motion, and the mean coefficient is the thermal pressure over three times the modulus there.", "Wavevectors q are in the reciprocal axes of the conventional cell.", "The remaining notes are on the crystal's structure and ground state.", "The measured crystal that matches it was made under high pressure, and may be only metastable at normal pressure.", "A real form can lie above another if it is made at high pressure or temperature. DFT can also misrank two forms, as r²SCAN puts rutile above anatase, and hcp Co above bcc.", "The gap in r²SCAN is typically 20 to 30% too narrow, by our tests."], "caution": "The crystal's structure or ground state is in some doubt; see the notes after the results.", "structure": {"cell": {"a": 4.943, "c": 13.749}, "sites": [["Mg", "6c", 0, 0, 0.1415], ["Ge", "6c", 0, 0, 0.3463], ["O", "18f", 0.0175, 0.3759, 0.9227]], "relaxed_in": "r²SCAN", "starting_structure": "a measured one from the Crystallography Open Database"}, "values": {"mean_linear_expansion_at_300_K_1e-6_per_K": 7.4, "expansion_by_axis_at_300_K_1e-6_per_K": {"a": 6.5, "b": 6.5, "c": 9.2}, "thermal_pressure_by_axis_at_300_K_MPa_per_K": {"a": 4.1, "b": 4.1, "c": 3.9}, "compliances_at_0_K_per_TPa": {"S11 + S12": 2.13, "S13": -0.57, "S33": 3.58}, "mean_linear_expansion_by_temperature_1e-6_per_K": {"100 K": 2.0, "200 K": 5.4, "300 K": 7.4, "400 K": 8.5, "500 K": 9.1, "700 K": 9.6, "1000 K": 10.0, "1300 K": 10.1}, "mean_linear_expansion_from_300_to_1000_K_1e-6_per_K": 9.3, "fully_quasi_harmonic_expansion_at_300_K_1e-6_per_K": 7.6, "mean_gruneisen_parameter_at_300_K": 1.33, "mean_frequency_by_third_of_the_modes_cm-1": {"lowest": 231, "middle": 408, "highest": 629}, "gruneisen_parameter_by_third_of_the_modes": {"lowest": 1.3, "middle": 1.4, "highest": 1.2}, "part_of_mean_expansion_by_third_of_the_modes_1e-6_per_K": {"lowest": 3.1, "middle": 2.6, "highest": 1.6}, "thermal_pressure_at_300_K_MPa_per_K": 4.0, "zero_point_swelling_percent_of_volume": 0.92, "volume_at_300_K_Å3_per_atom": 9.82, "density_at_300_K_g_per_cm3": 4.9, "static_bulk_modulus_GPa": 186, "bulk_modulus_at_0_K_GPa": 180, "bulk_modulus_at_300_K_GPa": 177, "heat_capacity_at_constant_pressure_at_300_K_J_per_K_mol_atoms": 17.8, "specific_heat_at_300_K_J_per_g_K": 0.615, "calculated_wavevectors": [{"at": "q = (0, 0, 3/4)", "percent_of_zone": 25.0, "modes_as_cm-1_and_gruneisen_parameter": [[74, 2.3], [74, 2.3], [134, 1.5], [202, 1.16], [244, 1.6], [244, 1.6], [284, 1.76], [331, 0.84], [331, 0.84], [348, 1.58], [348, 1.58], [360, 1.17], [360, 1.17], [385, 1.52], [385, 1.52], [396, 1.49], [423, 1.06], [456, 1.04], [466, 1.45], [466, 1.45], [498, 1.51], [498, 1.51], [594, 1.4], [594, 1.4], [599, 1.17], [647, 0.99], [696, 1.24], [696, 1.24], [713, 1.15], [741, 1.11]]}, {"at": "q = (0, 1/2, 1/4)", "percent_of_zone": 75.0, "modes_as_cm-1_and_gruneisen_parameter": [[140, 1.0], [159, 1.2], [179, 0.82], [213, 0.94], [227, 1.39], [240, 1.03], [271, 1.5], [293, 1.22], [303, 1.46], [315, 1.47], [322, 1.75], [346, 1.37], [364, 1.67], [394, 1.47], [402, 1.28], [416, 1.54], [423, 1.4], [447, 1.25], [466, 1.32], [493, 1.48], [507, 1.29], [549, 1.49], [580, 1.35], [586, 0.97], [604, 1.15], [647, 1.26], [683, 1.2], [700, 1.15], [715, 1.14], [726, 1.12]]}]}, "measured": ["The measured bulk modulus is 187 GPa (quoted by Hunt et al., American Mineralogist, 2021).", "Measured: bulk modulus 195 GPa (ilmenite, diamond-anvil powder XRD).", "Measured: bulk modulus 180 GPa (single crystal, high-pressure single-crystal X-ray diffraction).", "Measured: density 4.97 g/cm³ (ilmenite).", "Measured: linear thermal expansion coefficient 7.77 10⁻⁶/K (333 K, X-ray powder diffraction).", "Measured: linear thermal expansion coefficient 6.84 10⁻⁶/K (in the basal plane, 315 K, X-ray powder diffraction).", "Measured: volume 9.67 Å³/atom (diffraction)."], "ground_state": {"method": "r²SCAN", "program": "dft", "energy_above_hull_meV_per_atom": 9, "magnetic_order": "none"}, "notes_on_the_results": {"notes": ["As a check, a set that samples the zone more coarsely (one special wavevector, in a supercell of 20 atoms) gives a mean coefficient of 7.3 × 10⁻⁶/K and a mean Grüneisen parameter of 1.31, both at 300 K. Along an axis the two sets' coefficients differ by up to 0.1 × 10⁻⁶/K. Both sets were chosen by the learned potentials PET-OMAD and PET-MAD, which give 7.7 and 7.5 × 10⁻⁶/K for the mean coefficient at 300 K, on structures that the potentials relaxed and DFT didn't.", "In the coarser set of wavevectors, the Grüneisen parameters of the groups of modes differ by up to 0.08, and their mean frequencies by up to 1%.", "No mode at these wavevectors has a negative Grüneisen parameter.", "In DFT the crystal has no imaginary mode at the wavevectors that were calculated for these numbers, near the volume that zero-point motion gives it. It is stable throughout the zone in the learned potentials PET-OMAD, PET-MAD and PET-OMat, on structures that the potentials relaxed and DFT didn't.", "A separate calculation of its harmonic spectrum, by frozen waves, found no imaginary mode at its own wavevectors.", "The remaining notes are on the crystal's structure and ground state.", "The crystal lies 9 meV per atom above another structure of this formula, a measured one (COD 9000963) in space group C2/c."]}, "run_times": {"this_property": ["The learned potential PET-OMAD, relaxation, and quasi-harmonic phonons in supercells (10-atom unit cell): 76 s on 4 vCPUs (AMD EPYC).", "The learned potential PET-MAD, relaxation, and quasi-harmonic phonons in supercells (10-atom unit cell): 1.8 min on 4 vCPUs (AMD EPYC).", "The learned potential PET-OMat, relaxation, and quasi-harmonic phonons in supercells (10-atom unit cell): 66 s on 4 vCPUs (AMD EPYC).", "r²SCAN single point, 84 runs: from 6 s (10 atoms, 245 k-points) to 26 s (20 atoms, 60 k-points, 533 eV cutoff) on 4 vCPUs (AMD EPYC), summing to 26 min.", "r²SCAN single point, 80 runs (40 atoms): from 7 s to 18 s (both of those: 24 k-points) on 16 vCPUs (AMD EPYC), summing to 15 min.", "Together these used 6.1 vCPU-hours."]}}